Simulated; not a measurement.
{"formula": "Li2LaInO4", "space_group": "I-42m", "property": "band gap", "method": {"name": "HSE06, without phonons or spin–orbit coupling, but for the values that name the coupling", "program": "dft", "known_error": "In our tests on crystals other than halides to which it gave 4 to 6 eV, HSE06 missed 14 measured band gaps by 0.4 eV on average, nearly always too narrow, and 28 edges of absorption by as much, either way."}, "notes": ["HSE06's band edges were sought on its k-mesh, at points where the ground state's bands lie at or near their edges, and where its own levels pointed to a narrower gap. So a place that symmetry doesn't fix is usually taken from those bands, and is only rough.", "Coordinates of k are in the reciprocal axes of the conventional cell."], "structure": {"cell": {"a": 5.404, "c": 6.861}, "sites": [["Li", "4d", 0, 0.5, 0.25], ["La", "2a", 0, 0, 0], ["In", "2b", 0, 0, 0.5], ["O", "8i", 0.2254, 0.2254, 0.3335]], "relaxed_in": "r²SCAN", "starting_structure": "a calculated one from the Alexandria database"}, "values": {"band_gap_eV": 4.66, "gap_type": "indirect", "valence_top_at": "near k = (0.25, 0, 0)", "conduction_bottom_at": "Γ", "least_direct_gap_eV": 4.72, "least_direct_gap_at": "Γ", "band_gap_with_spin_orbit_eV": 4.62}, "ground_state": {"method": "r²SCAN", "program": "dft", "energy_above_hull_meV_per_atom": 49, "band_gap_eV": 3.7, "magnetic_order": "none"}, "notes_on_the_results": {"notes": ["At their nearest, the two edges' k-points lie 0.29 Å⁻¹ apart.", "The gap with spin–orbit coupling is HSE06's, less the 0.04 eV that the coupling takes from the gap in r²SCAN on this structure."]}, "run_times": {"this_property": ["HSE06 single point with band energies (8 atoms, 75 k-points, bands at 5 k-points): 13 s on 16 vCPUs (Intel Xeon).", "r²SCAN+SOC single point with band energies (8 atoms, 5×5×5 k-mesh, with a search for the band edges over many further k-points): 10 s on 16 vCPUs (Intel Xeon).", "Together these used 6.1 vCPU-minutes.", "Of these, the runs added for a study of the band edges with spin–orbit coupling (methods run: r²SCAN+SOC) used 2.7 vCPU-minutes.", "A calculation may also rest on runs that weren't added for it."]}}